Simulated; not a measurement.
{"formula": "SrNiRu2O8", "space_group": "C2/m", "property": "vacancy", "of": {"defect": "O vacancy", "charge": 0}, "method": {"name": "r²SCAN+U (U = 2.4 eV on Ni) supercell, relaxed in a fixed cell", "program": "dft", "known_error": ""}, "notes": ["Only the neutral defect was calculated, though in a crystal with a gap a charged one may cost less.", "An element's sites are numbered in the order in which the structure lists them.", "The remaining notes are on the crystal's structure and ground state.", "r²SCAN+U can choose the wrong magnetic order, or give one to a crystal that really has none."], "caution": "The crystal's structure or ground state is in some doubt; see the notes after the results.", "structure": {"cell": {"a": 8.348, "b": 5.755, "c": 7.321, "beta": 94.07}, "sites": [["Sr", "2a", 0, 0, 0], ["Ni", "2c", 0, 0, 0.5], ["Ru", "4i", 0.3792, 0, 0.7126], ["O", "4i", 0.2374, 0, 0.5249], ["O", "4i", 0.2962, 0, 0.9275], ["O", "8j", 0.0051, 0.2391, 0.2926]], "relaxed_in": "r²SCAN+U (U = 2.4 eV on Ni)", "starting_structure": "a calculated one from the Alexandria database"}, "values": {"formation_energy_with_its_atom_put_in_its_element_eV": null, "element_as": null, "change_of_net_moment_muB": null}, "ground_state": {"method": "r²SCAN+U", "program": "dft", "energy_above_hull_meV_per_atom": 102, "magnetic_order": "antiferromagnetic"}, "notes_on_the_results": {"notes": ["Its energy isn't settled. Of the 64 atoms over 5.0 Å away, it moves 3 by more than the 0.5 Å that is allowed. The largest such move is Sr's 0.54 Å, so the supercell may be too small for it, or the crystal unstable. The crystal itself has a lower form, into which the defect lets it relax. With the atom put back, the supercell of 96 atoms relaxes to 9 meV per atom under the crystal, or 0.88 eV in all. There Sr has moved furthest, by 0.52 Å, and to within 0.1 Å the space group is C2/c. In a supercell of 96 atoms that repeats every 10.1 Å, the calculation gave 2.23 eV for the vacancy on O2, against O₂'s fitted energy. The vacancy is set against the supercell relaxed without it, which lies 0.88 eV under the undistorted crystal. A lone vacancy's energy in this crystal may be very different, so nothing here counts as a value. A learned potential (PET-OMat) finds the crystal itself ready to distort, as DFT does, so DFT started from the undistorted crystal. Other minima weren't looked for, and one may be lower.", "The remaining notes are on the crystal's structure and ground state.", "The crystal has moments on Ru, which has no U, and in our tests on such compounds the gap in r²SCAN+U was typically a third of HSE06's.", "The ground state leaves out spin–orbit coupling, which is strong on Ru, and can change or remove the moments, and with them the order and any gap."]}, "run_times": {"this_property": ["The learned potential PET-OMat, relaxations of a supercell with a vacancy (95 atoms, 3 defect positions): 2.0 min on 16 vCPUs (Intel Xeon).", "r²SCAN+U relaxation in a fixed cell, 9 runs (9 k-points, spin-polarised): from 2.7 min (96 atoms, 6 steps) to 5.0 min (95 atoms, 9 steps) on 16 vCPUs, summing to 32 min.", "r²SCAN+U single point, 5 runs (spin-polarised): from 10 s (24 atoms, 36 k-points) to 5.4 min (95 atoms, 36 k-points) on 16 vCPUs (AMD EPYC), summing to 16 min.", "Together these used 14 vCPU-hours.", "Its runs, timed or not, include those on the perfect crystal, but not any shared ones behind its element's energy."]}}